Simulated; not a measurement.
{"formula": "AgInO2", "space_group": "R-3m", "property": "relaxed structure and ground state", "method": {"name": "vdW-DF3-opt2", "program": "VASP 6.6.1", "in_general": "The crystal is relaxed with density functional theory in VASP, a plane-wave PAW code, using vdW-DF3-opt2, a nonlocal van der Waals functional, with spin. DFT starts from a learned potential's guess (PET-MAD or PET-OMat) where that lies near the starting structure, and from the starting structure too where the guess goes far. A few collinear magnetic orders are tried wherever a moment survives, and the relaxation keeps the starting symmetry unless such an order lowers it. All this is at 0 K, for perfectly ordered crystals, without zero-point energy, spin–orbit coupling or a Hubbard U. VASP gives the energies, forces and stresses, and our own optimiser moves the atoms and the cell, with the stress corrected for the finite cutoff."}, "values": {"volume_Å3_per_atom": 14.89, "density_g_per_cm3": 7.1, "formation_energy_eV_per_atom": -1.169, "band_gap_eV": 0.28, "least_direct_gap_eV": 1.0, "magnetic_order": "none"}, "structure": {"cell": {"a": 3.299, "c": 18.96}, "sites": [["Ag", "3a", 0, 0, 0], ["In", "3b", 0, 0, 0.5], ["O", "6c", 0, 0, 0.1097]], "relaxed_in": "vdW-DF3-opt2", "starting_structure": "a measured one from the Crystallography Open Database", "before_relaxation": {"space_group": "R-3m", "cell": {"a": 3.277, "c": 18.878}, "sites": [["Ag", "3a", 0, 0, 0], ["In", "3b", 0, 0, 0.5], ["O", "6c", 0, 0, 0.11]]}}, "measured": ["Measured at an unlisted temperature: a = 3.277 Å and c = 18.878 Å (Köhler and Jansen, Journal of Solid State Chemistry, 1987; COD 1509397). The relaxed volume is 1.8% larger. In the measured cell, the relaxed fractional coordinates put every atom within 0.01 Å of its measured place."], "notes_on_the_results": {"notes": ["Relaxed AgInO₂: space group R-3m, 4 atoms in the primitive cell, 14.89 Å³ per atom, 7.10 g/cm³", "Neighbours: Ag has 2 O at 2.08 Å (180° apart). In has 6 O at 2.19 Å [InO₆ octahedron, angles 82 to 98°]. O has 1 Ag at 2.08 Å and 3 In at 2.19 Å. The shortest Ag–Ag distance is 3.30 Å, In–In 3.30 Å and Ag–In 3.69 Å.", "Formation energy: −1.169 eV per atom, from fcc Ag (space group Fm-3m), tetragonal In (space group I4/mmm) and O₂ molecules.", "Magnetism: no moments. No lower state came from starting with parallel or opposed spins.", "Band gap (vdW-DF3-opt2): 0.28 eV, indirect, from a point near k = (0.12, 0.44, 1) to Γ. The least direct gap is 1.00 eV, at Γ. Here k is in the reciprocal axes of the conventional cell."]}, "run_times": {"this_calculation": ["VASP, vdW-DF3-opt2 single point, 6 runs: from 18 s (4 atoms, 200 k-points, light settings) to 63 s (8 atoms, 100 k-points, spin-polarised, light settings) on 16 vCPUs, summing to 3.5 min.", "The learned potential PET-OMat, finite-difference Hessian to precondition DFT's relaxation (4 atoms): 7 s on 4 vCPUs (AMD EPYC).", "VASP, vdW-DF3-opt2 relaxation (4 atoms, 196 k-points, 3 steps): 89 s on 16 vCPUs (AMD EPYC).", "VASP, vdW-DF3-opt2 single point with band energies (4 atoms, 400 k-points, bands at 247 k-points): 72 s on 16 vCPUs (AMD EPYC).", "Together these used 99 vCPU-minutes."]}}